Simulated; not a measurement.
{"formula": "KAgB2Br8", "space_group": "R-3", "property": "refractive index and optical absorption", "method": {"name": "r²SCAN+rVV10 by independent particles, moved to HSE06's gap, without excitons, local fields, phonons or spin–orbit coupling", "program": "dft", "known_error": "In our tests on 54 crystals with direct gaps over 1.2 eV, it missed the refractive index measured below the gap by 3% on average, while Abbe numbers were about a quarter too high, and absorption near the edge was often only half the measured."}, "notes": ["The onsets rest on HSE06's gap, which is too narrow in such halides, and leave out excitons, which lower a real edge and so take back part of that error. In our tests on five, that gap lay from 1.5 eV under the measured edge of absorption to 0.3 above it.", "The remaining notes are on the crystal's structure and ground state.", "r²SCAN+rVV10 puts Cu's and Ag's filled d levels too high, so such a compound's gap is typically 1 to 2 eV too narrow, and can close."], "structure": {"cell": {"a": 6.343, "c": 27.461}, "sites": [["K", "3a", 0, 0, 0], ["Ag", "3b", 0, 0, 0.5], ["B", "6c", 0, 0, 0.2528], ["Br", "6c", 0, 0, 0.326], ["Br", "18f", 0.0211, 0.313, 0.7713]], "relaxed_in": "r²SCAN+rVV10", "starting_structure": "a calculated one from the Alexandria database"}, "values": {"refractive_index_at_long_wavelengths": 1.9, "electronic_permittivity": 3.59, "refractive_index_at_589_nm": 1.93, "refractive_index_at_589_nm_by_polarisation": {"across c": 1.94, "along c": 1.93}, "birefringence_at_long_wavelengths": 0.009, "birefringence_at_589_nm": 0.01, "abbe_number": 33, "onset_of_direct_absorption_at_1_per_μm_eV": 5.09, "onset_above_band_gap_eV": 0.38, "onset_of_direct_absorption_at_10_per_μm_eV": 5.56, "direct_absorption_at_589_nm_per_μm": 0, "efficiency_of_an_ideal_solar_cell_0.5_μm_thick_by_direct_absorption_percent": 0.0}, "ground_state": {"method": "r²SCAN+rVV10", "program": "dft", "energy_above_hull_meV_per_atom": 14, "magnetic_order": "none"}, "notes_on_the_results": {"notes": ["Every transition is moved up by 0.83 eV, which makes the least direct gap 4.89 eV, as in HSE06. The band gap in HSE06 is 4.71 eV, and without phonons nothing is absorbed between the two.", "The transition across r²SCAN+rVV10's least direct gap, at Γ, is forbidden or nearly so: its Kane energy 2|p|²/m is under 0.01 eV. The first transition at that point whose mean Kane energy is 1 eV or more lies 0.29 eV higher.", "Some polarisation reaches 1 per μm at 5.07 eV, and at 5.25 eV all of them do, a spread of 0.17 eV. By axis, it is first reached at 5.07 eV across c and 5.25 eV along c.", "Up to 12 eV, the mean ε₂, smoothed by 0.1 eV, has peaks of 2.3 at 6.0 eV, 4.5 at 7.7 eV and 6.0 at 9.7 eV."]}, "run_times": {"this_property": ["HSE06 single point with band energies (12 atoms, 25 k-points, bands at 5 k-points): 11 s on 16 vCPUs (AMD EPYC).", "r²SCAN+rVV10 single point with independent-particle optics (12 atoms, 49 k-points, 103 bands, k·p interpolation between the k-points): 58 s on 4 vCPUs (Intel Xeon).", "r²SCAN+rVV10 single point with independent-particle optics (12 atoms, 49 k-points, 1 k-point for the optics, 29 empty bands): 31 s on 4 vCPUs (Intel Xeon).", "Together these used 8.9 vCPU-minutes."]}}